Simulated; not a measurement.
{"film": "amorphous In–Ga–Zn oxide (In:Ga:Zn = 3:2:1)", "defect": "one F in place of an O", "series": "F atoms in place of O in amorphous In–Ga–Zn oxide (In:Ga:Zn = 3:2:1), from site to site", "method": "Plane-wave PAW DFT in our DFT code, at the one k-point (¼, ¼, ¼) and at the film's own fixed lattice. r²SCAN found the structures, with the middle of a smooth cutoff at 330 eV in the searches and then at 540 eV. HSE06, DD-PBE0 and HISS are single points at those structures, at 510 eV. DD-PBE0 has 1/ε∞ = 0.267 of exact exchange, by the film's calculated ε∞, and HISS is a double range-separated hybrid. An even number of electrons was relaxed without spin, and then tested for a lower magnetic state in r²SCAN, but not in the hybrids. \"HSE06, relaxed\" is no single point, but has each structure converged again in HSE06. At each charge DFT relaxed starting structures about the site. Where a first round of those gave a form of the wanted sort, with an even number of electrons, a learned potential proposed more. The lowest form of that sort was taken, which needn't be the lowest in the cell. Where hops were searched, it then settled, step by step, into any lower minimum that it reaches with its charge kept, either over less than 0.2 eV or, if that minimum is no hop away, by a way no higher than its lowest hop. The film wasn't annealed about it. At +1 it's the ion F⁻ at the chosen O's site, or within 2.5 Å of it. At −1, r²SCAN searched for a form that traps two further electrons on metals, of which one lies within 4.2 Å of that site or of the ion. Where there is none, or the level (+1/−1) lies over the conduction edge, it's a shallow donor as far as this search shows, and any such trap is at most metastable. Its starts had the ion at or beside its site, so that form and level are for an ion that has had no time to diffuse away. Parting into a neutral vacancy and a distant ion is often lower, and is estimated apart, where both were calculated. That adds the vacancy's formation energy to that of the added ion that is its cell's lowest in r²SCAN, with no interaction or barrier. Charge 0 wasn't searched, since all three traps of one electron that we tested gave it to the band in a larger cell. A formation energy has the Fermi level at the same method's conduction edge, counts F from ½F₂ and O from ½O₂ at rest, and has Kumagai and Oba's correction for a charge's images. A level (q/q′) is the Fermi level at which those charges' lowest forms tie. Unless they say otherwise, levels are counted from the same method's conduction edge in the perfect cell, with its atoms at rest, so a positive one is in the band. The valence edge is that cell's highest filled level, and a level under it means that the holes would rather be in the band. Two charges' forms may lie at different places, and what is calculated from both then includes the energy of that move. The edges are from a 2×2×2 mesh through Γ. Electrons that spread over more than a quarter of the atoms are the band's, and give no value. Atoms' charges and spins, lengths and harmonic wavenumbers are r²SCAN's, the last with all but the defect's own atoms held. A free energy adds the ideal gases, those atoms' modes and an O₂'s spin states, less the chosen O's three modes for each O of the film that those atoms include or replace, and no other change in the film's vibrations or edges. To see whether the glass itself had relaxed, each of r²SCAN's forms was undone and relaxed, which can miss a gain. A form one hop away wasn't, and may include one. It's the end of a hop that was recorded, and others may end lower. In, Ga and Zn count as bonded to O, F or N within 2.65, 2.35 and 2.5 Å, and to Cl within 0.35 more. Two anions are bonded within 2.1 Å, or 2.3 with Cl. A metal's count of O leaves out an added O₂. Its bond to O is broken or made if it passes that length by 0.15 Å on both sides. Coordinates are in Å from the middle of the defect's anions, or from the O that has most of a lone hole, as are a form's distances to the chosen site and to other forms. The film's change leaves out any atom that is added or taken out, with its bonds.", "film's_making": "The film is modelled by 8 cubic, periodic and stoichiometric cells of 174 atoms, with no surface and no hydrogen of their own. A learned potential cooled each from a melt, at 10 K/ps from 1,900 to 700 K, at no pressure. r²SCAN relaxed the cells to zero pressure, though a cube keeps a shear stress of about 1 GPa, and aged them: it put a vacancy (neutral, and +2) or a proton at each O, or a hydride beside each metal atom, relaxed, undid that and relaxed again, and kept any form that was over 0.04 eV lower with no O–O or metal–metal bond. A wider search can still find lower ones. A sputtered or ALD film isn't made so, and its structure may differ.", "known_errors": "At 30 sites of ten such defects in three compositions, r²SCAN's search was repeated with up to twice the starts and other random shakes. Of their 55 forms, 51 kept their energy within 0.05 eV. The other four differed by 0.3 to 0.5 eV (20 to 35% of r²SCAN's mean gap), two each way, so a search can miss a lower form. The two that fell were among the five traps beside F or Cl, so the level (+1/−1) may well be too high, there by 0.15 eV. In cells four times as large, relaxed again in r²SCAN at the lower cutoff and with no new search, 55 formation energies moved by 0.13 eV, and 39 levels by 0.12 (root mean squares; both about 9% of that gap). Those of charged added O, of two holes and of two trapped electrons moved by up to 0.5. At the same structures, 16 r²SCAN levels differed in VASP by 0.04 eV, and 47 formation energies by 0.08 (root mean squares; 3 and 6% of that gap). From each method's conduction edge, 27 two-electron levels of added O, and of N, F or Cl in an O's place, lay on average 0.60 eV higher in r²SCAN than in the RPA with G₀W₀'s edge, and 0.42 higher in HSE06 (20 and 14% of G₀W₀'s gap). DD-PBE0's and HISS's differed from the RPA's by 2 and 4% of it (root mean squares).", "lab_check": "No energy or level of this defect in an amorphous film was compared with a measurement, so those and their trends with composition are unchecked. In crystals, the enthalpies of making ZnF₂ and GaF₃ from their metals' oxides and F₂, with O₂ given off, were compared with measured ones, at 298 K and with r²SCAN's harmonic modes. HSE06's were 2.5% off (0.05 eV for each F; a root mean square), within our bar of 0.2 eV, r²SCAN's and DD-PBE0's 3%, and HISS's 6%. In crystalline In₂O₃ and ZnO, r²SCAN's search found no form that traps further electrons. That agrees with measured films of In₂O₃ and (Mg,Zn)O, in which F is a shallow donor, though most of their F gives no carrier. HSE06's gap of amorphous InGaZnO₄ is 21% under measured ones, and DD-PBE0's and HISS's are 8 to 9% over.", "cell": {"atoms": "In36 Ga24 Zn12 O102", "side_Å": 12.99, "film's_density_g/cm³": 6.15}, "site": "cell 3, site 141 (In2GaZn), an O that was chosen at random, apart from its cell's others", "that_O_in_the_perfect_film": {"its_metals_(and_how_many_O_each_has)": "Ga at 1.89 Å (4 O), Zn at 1.94 Å (4 O), In at 2.18 Å (6 O), In at 2.49 Å (6 O)", "Bader_charge_e": -1.31, "electron's_potential_energy_over_the_mean_at_O_eV": -0.19, "atoms_within_3.5_Å_of_it_xyz": "O 0.00 0.00 0.00; Ga 1.32 0.12 -1.34; Zn -1.92 0.03 -0.28; In 0.60 -1.82 1.04; In 0.15 1.34 2.10; O 2.53 -0.80 -0.23; O -0.26 -0.73 2.68; O 1.69 1.92 -1.21; O -1.96 -1.09 -1.93; O -2.14 2.05 -0.48; O 2.20 1.36 1.56; In -0.39 2.80 -1.35; O -0.34 1.25 -2.94; O -1.34 -2.88 0.71; O -3.02 -0.60 1.23; O 0.96 -3.10 -0.83; O 0.44 3.22 0.90; O 1.54 -0.76 -2.93"}, "cell's_gap_eV": {"r²SCAN": 1.45, "HSE06": 2.5, "DD-PBE0": 3.36, "HISS": 3.44, "HSE06, relaxed": 2.59}, "calculated_static_permittivity_in_the_correction": 14.0, "charges": [{"charge": "+1", "starting_structures": "24", "it_is": "a fluoride ion", "its_anions": [{"atom": "F", "its_metals_(and_how_many_O_each_has)": "Ga at 1.93 Å (3 O), Zn at 2.11 Å (4 O), In at 2.33 Å (5 O)", "Bader_charge_e": -0.8}], "from_the_chosen_site_Å": 0.31, "film's_change": {"furthest_move": "Zn by 0.27 Å", "bonds_made": "1 Zn–O"}, "atoms_within_3.5_Å_xyz": "F 0.00 0.00 0.00; Ga 1.48 0.25 -1.22; Zn -2.10 0.10 -0.11; In 0.69 -1.78 1.34; O 2.50 -0.68 0.06; O -1.85 -1.07 -1.70; O -0.16 -0.48 2.77; O 1.74 2.02 -0.91; O -0.21 1.29 -2.63; O -2.04 2.12 -0.17; In 0.23 1.60 2.52; In -0.33 2.91 -1.07; O -1.27 -2.72 0.97; O 1.03 -2.99 -0.52; O 2.24 1.47 1.85; O 1.69 -0.71 -2.72; O -2.96 -0.49 1.55; Ga -1.66 0.24 -3.06", "its_own_atoms'_wavenumbers_cm⁻¹": [414, 292, 182], "formation_energy_eV": {"r²SCAN": -0.96, "HSE06": -0.78, "DD-PBE0": -0.42, "HISS": -0.39, "HSE06, relaxed": -0.74}, "of_which_the_images'_correction_in_r²SCAN_eV": 0.11, "to_add_for_a_free_energy_eV": {"against": "1 bar of F₂ and 0.2 bar of O₂", "100 °C": -0.06, "250 °C": -0.09, "400 °C": -0.12}}, {"charge": "−1", "starting_structures": "46, of which 33 shared their charge with a band, or had no bond to hold it", "it_is": "a fluoride ion, with two electrons trapped near it", "its_anions": [{"atom": "F", "its_metals_(and_how_many_O_each_has)": "Ga at 1.90 Å (3 O), Zn at 2.07 Å (4 O)", "Bader_charge_e": -0.8}], "trapped_electrons": {"of_the_highest_filled_level": "In with 3 O has 22% (and gains 0.75 e), In with 4 O has 12% (and gains 0.37 e)", "closest_of_those_metals": "In–In at 2.88 Å, against 3.30 in the perfect film"}, "from_the_chosen_site_Å": 0.26, "film's_change": {"furthest_move": "O by 2.45 Å", "move_over_0.5_Å": "4 O, 1 In and 1 Zn", "bonds_broken": "2 In–O, 1 Ga–O and 2 Zn–O", "bonds_made": "3 In–O and 3 Zn–O"}, "atoms_within_3.5_Å_xyz": "F 0.00 0.00 0.00; Ga 1.51 0.10 -1.15; Zn -2.05 -0.07 -0.25; O 1.71 1.90 -0.95; O 2.62 -0.82 -0.02; In 0.25 1.36 2.43; O -2.05 1.98 -0.26; O -1.81 -1.19 -1.88; O -0.22 -0.66 2.87; In -0.34 2.77 -1.15; O -0.25 1.25 -2.77; O 2.29 1.32 1.80; O -2.90 -0.70 1.41; O 1.72 -0.75 -2.72; In 0.58 -2.46 2.19; O 0.51 3.16 1.22; O -1.22 -3.06 0.99", "its_own_atoms'_wavenumbers_cm⁻¹": [435, 241, 161], "trapped_electrons'_Kohn–Sham_level_from_the_conduction_edge_eV": {"r²SCAN": -0.48, "HSE06": -1.06, "DD-PBE0": -1.84, "HISS": -1.6}, "formation_energy_eV": {"r²SCAN": 2.27, "HSE06": 1.89, "DD-PBE0": 1.52, "HISS": 1.52}, "of_which_the_images'_correction_in_r²SCAN_eV": 0.03, "to_add_for_a_free_energy_eV": {"against": "1 bar of F₂ and 0.2 bar of O₂"}}], "between_the_charges'_forms_in_r²SCAN_Å": {"+1 and −1": 0.1}, "levels_from_the_conduction_edge_eV": {"(+1/−1)": {"r²SCAN": 1.61, "HSE06": 1.33, "DD-PBE0": 0.97, "HISS": 0.95}}, "stablest_of_these_charges_at_the_conduction_edge,_before_any_hop": {"r²SCAN": "+1", "HSE06": "+1", "DD-PBE0": "+1", "HISS": "+1"}, "those_methods_agree_on_it": true, "formation_energy_of_this_site's_bare_vacancy,_before_any_settling_elsewhere,_by_charge_eV": {"+2": {"r²SCAN": 3.78, "HSE06": 3.91, "DD-PBE0": 4.69, "HISS": 5.06, "HSE06, relaxed": 4.01}, "0": {"r²SCAN": 4.1, "HSE06": 3.87, "DD-PBE0": 3.92, "HISS": 4.36, "HSE06, relaxed": 3.87}}, "energy_of_filling_it_from_½F₂,_with_electrons_at_the_conduction_edge_eV": {"from charge 0 to +1": {"r²SCAN": -5.06, "HSE06": -4.65, "DD-PBE0": -4.34, "HISS": -4.75, "HSE06, relaxed": -4.61}, "from charge +2 to +1": {"r²SCAN": -4.73, "HSE06": -4.69, "DD-PBE0": -5.11, "HISS": -5.45, "HSE06, relaxed": -4.75}}, "if_it_parts_into_that_vacancy_and_a_distant_ion": {"added_ions_compared_in_this_cell": 2, "formation_energy_of_the_lowest_at_−1_eV": {"r²SCAN": -3.06, "HSE06": -2.98, "DD-PBE0": -3.38, "HISS": -3.62, "HSE06, relaxed": -3.02}, "its_sum_with_the_neutral_vacancy's_eV": {"r²SCAN": 1.04, "HSE06": 0.89, "DD-PBE0": 0.54, "HISS": 0.74, "HSE06, relaxed": 0.85}, "that_sum_over_the_searched_form_at_−1_eV": {"r²SCAN": -1.23, "HSE06": -1.0, "DD-PBE0": -0.98, "HISS": -0.78}, "level_(+1/−1)_with_that_sum,_from_the_conduction_edge_eV": {"r²SCAN": 1.0, "HSE06": 0.83, "DD-PBE0": 0.48, "HISS": 0.57, "HSE06, relaxed": 0.8}}, "repeats": [{"method": "Exact exchange with RPA correlation in our DFT code, on r²SCAN's orbitals, with a screening cutoff of 200 eV and at the same k-point and structures. The program warns of so coarse a mesh, but in one InGaZnO₄ cell a 2×2×2 one moved a level and two barriers of vacancies or H by under 0.01 eV (about 1% of a barrier). The gap and the edge are G₀W₀'s, on r²SCAN, with a 2×2×2 mesh and a screening cutoff of 100 eV, and the images' correction is r²SCAN's.", "cell's_gap_eV": 2.86, "level_(+1/−1)_from_the_conduction_edge_eV": 1.02}], "notes": ["At charge −1, in r²SCAN, the highest filled level lies within 0.55 eV of the conduction edge, so in a larger cell the band may take its electrons.", "At charge −1, relaxing in HSE06 led to another structure, with a move of 0.7 Å, so that has no value.", "In r²SCAN, HSE06, DD-PBE0 and HISS it's a shallow donor here, unless the ion can leave its site behind, and this form at −1 is at most metastable."], "note_on_the_runs": "A run of rough relaxations has up to four, with the time of all and the steps of the longest.", "run_times": ["rough r²SCAN relaxations of a search, in our DFT code, 30 runs (174 atoms): 100 to 1,802 s each on 4 vCPUs (AMD EPYC, Intel Xeon).", "relaxations with a learned potential, and not DFT (174 atoms): 6 s on one shared H100.", "r²SCAN relaxation and single point, in our DFT code, 3 runs (174 atoms): 190 to 488 s each on 8 vCPUs (AMD EPYC, Intel Xeon).", "single points in HSE06, DD-PBE0, HISS, with the search for lower states, in our DFT code, 2 runs (174 atoms): 44 to 60 s each on one H100.", "HSE06 relaxation and single point, in our DFT code, 2 runs (174 atoms): 34 to 36 s each on one H100.", "r²SCAN force constants by finite differences, in our DFT code, 3 runs (174 atoms): 163 to 245 s each on 8 vCPUs (AMD EPYC).", "the molecule F₂ in each method, with its modes, in our DFT code (2 atoms): 270 s on 8 vCPUs (AMD EPYC).", "the molecule O₂ in each method, in our DFT code (2 atoms): 291 s on 8 vCPUs (AMD EPYC).", "single point with r²SCAN, then GW, in our DFT code (174 atoms): 50 s on one H100.", "single point with r²SCAN, then the RPA, in our DFT code, 2 runs (174 atoms): 99 to 105 s each on one H100.", "rough r²SCAN relaxations of a search, in our DFT code (174 atoms): 66 s on 8 vCPUs (AMD EPYC).", "single points in HSE06, DD-PBE0, HISS, with the search for lower states, in our DFT code (174 atoms): 47 s on one H200.", "HSE06 relaxation and single point, in our DFT code (174 atoms): 20 s on one H200.", "single points in r²SCAN, HSE06, DD-PBE0, HISS, with the search for lower states, in our DFT code (174 atoms): 126 s on one H200.", "single points in HSE06, with the search for lower states, in our DFT code (174 atoms): 36 s on one H200."]}